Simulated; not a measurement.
{"formula": "BaMg9Ga2", "space_group": "I4_1/amd", "property": "optical response and colour of a metal", "method": {"name": "r²SCAN", "program": "dft", "known_error": "In our tests on 21 metals, its reflectance near 633 nm missed the measured one by 4 percentage points in the median, but by 19 to 28 in copper, TiN and AuAl₂, and in an earlier test by 38 in VN."}, "notes": ["The spectrum is that of independent particles, without local fields or spin–orbit coupling. The free electrons' damping isn't calculated, but taken as 0.1 eV. The transitions between bands are smeared by 0.1 eV, and their lifetimes, which would smooth peaks and dips, are left out.", "A reflectance is a flat surface's at normal incidence, and the colour is that of its mirror reflection in daylight. They and ε are means over polarisations. The film is free-standing and has that mean ε, and the sunlight is AM1.5G. The sphere is far smaller than the wavelength, and a value for a range is a mean over photon energy.", "The lowest plasmon is taken as the first energy at which ε₁ rises through zero with an ε₂ under 2, or under 5 if that zero is sharp. The strongest peak of energy loss can lie far higher. Over 8 eV ε₁ often grazes zero, so the plasmon can be many eV wide, and another zero could have counted. Its energy hasn't been tested against measurement."], "values": {"unscreened_plasma_energy_of_free_electrons_eV": 3.04, "least_unscreened_plasma_energy_over_polarisations_eV": 2.71, "polarisation_of_plasmon_and_onset": "along c", "lowest_plasmon_eV": 10.82, "interband_onset_eV": null, "reflectance_percent": {"450 nm": 77, "550 nm": 74, "633 nm": 74, "650 nm": 74}, "permittivity_at_633_nm": {"ε1": -19, "ε2": 25}, "interband_ε2": {"0.5 eV": 82, "0.75 eV": 68, "1 eV": 68, "1.25 eV": 59, "1.5 eV": 46, "2 eV": 24, "3 eV": 7.7, "5 eV": 1.8}, "plasmonic_quality_−ε1/ε2_at_633_nm": 0.78, "colour_CIELAB": {"L*": 89, "a*": 0, "b*": -2, "C*": 2}, "sunlight_absorbed_by_an_opaque_piece_percent": 26, "daylight_through_a_10_nm_film_percent": 17, "width_of_hyperbolic_range_eV": 0.0, "absorption_of_a_small_sphere_in_water_um2_per_um3": {"400 to 700 nm": 10, "700 to 1350 nm": 2.6}, "mean_interband_ε2_from_800_to_2500_nm": 64}, "structure": {"origin_choice": 2, "cell": {"a": 12.061, "c": 7.851}, "sites": [["Ba", "4a", 0, 0.75, 0.125], ["Mg", "4b", 0, 0.25, 0.375], ["Mg", "32i", 0.1238, 0.0499, 0.1882], ["Ga", "8d", 0, 0, 0.5]], "relaxed_in": "r²SCAN", "starting_structure": "a calculated one from the Alexandria database"}, "ground_state": {"method": "r²SCAN", "program": "dft", "energy_above_hull_meV_per_atom": 23, "magnetic_order": "none"}, "notes_on_the_results": {"notes": ["The free electrons' plasma energy is 3.04 eV (2.7 across c and 3.6 along c). The plasmon is given for light polarised along c, where the crystal conducts best. That polarisation's ε₁ first rises through zero at 0.94 eV, but with an ε₂ of 52 that is too damped to count as a plasmon. The lowest zero that is sharp, or has little loss, is the plasmon at 10.82 eV.", "For light polarised along c, the ε₂ of the transitions between bands is already over 1 at 0.3 eV, the lowest energy that is looked at, so no onset is given. A clear window, in which it stays under 1 just above the plasmon, is looked for only where the plasmon lies under 5 eV.", "The absorption of a small sphere of it in water has no strong, clear peak between 0.5 and 5 eV, but rises to 254 μm² per μm³ by 5 eV. The sphere's plasmon needs ε₁ near −3.5 and a small ε₂.", "From 0.50 eV to 0.93 eV, ε₁ is negative for one polarisation and positive for another, and that is the widest of several such stretches. But to count as hyperbolic it has to be larger in size than ε₂ in both, and no such range is 0.05 eV wide. Within that stretch it comes nearest at 0.76 eV, where ε is 14 + 77i across c and −17 + 56i along c."]}, "run_times": {"this_property": ["r²SCAN single point with independent-particle optics (24 atoms, 108 k-points, 54-point k-mesh for the optics, 297 bands, k·p interpolation between the k-points): 83 s on 16 vCPUs (Intel Xeon)."]}}